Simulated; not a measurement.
{"formula": "Ce3Si2", "space_group": "P4/mbm", "property": "a calculation that gave no result", "of": {"calculation": "small strains"}, "method": {"name": "small strains, for the crystal as relaxed in r²SCAN", "program": "The DFT code for the ground state"}, "notes": ["The remaining notes are on the crystal's structure and ground state.", "r²SCAN leaves the 4f electron of trivalent Ce at the Fermi level, which can make an insulator a metal. A partly filled 4f shell has several states in r²SCAN, and a calculation can end in one that is up to 0.1 eV per atom above the lowest.", "r²SCAN can give a metal moments that are too large, or that the real one lacks, and can choose the wrong order."], "caution": "The crystal's structure or ground state is in some doubt; see the notes after the results.", "structure": {"cell": {"a": 7.793, "c": 4.241}, "sites": [["Ce", "2a", 0, 0, 0], ["Ce", "4h", 0.178, 0.678, 0.5], ["Si", "4g", 0.3893, 0.8893, 0]], "relaxed_in": "r²SCAN", "starting_structure": "a calculated one from the Materials Project"}, "ground_state": {"method": "r²SCAN", "program": "dft", "energy_above_hull_meV_per_atom": 11, "magnetic_order": "ferrimagnetic", "kind_of_order_is_decided_in_this_method": false}, "notes_on_the_results": {"notes": ["A strained cell's electrons did not reach self-consistency.", "The remaining notes are on the crystal's structure and ground state.", "The magnetic order is undecided, since the lowest states are too close to rank with confidence.", "In its magnetic order, a distortion strains the crystal by up to 0.3% and shifts atoms by up to 0.02 Å, which is averaged out in the structure that is given."]}, "run_times": {"this_calculation": ["r²SCAN relaxation in a fixed cell for the elastic constants, with its SCF unconverged, 14 runs (20 atoms, 300 k-points, spin-polarised): from 12 min to 37 min on 16 vCPUs (AMD EPYC), summing to 5.7 h.", "r²SCAN relaxation in a fixed cell for the elastic constants, 4 runs (20 atoms, 300 k-points, spin-polarised): from 25 min (6 steps) to 66 min (7 steps) on 16 vCPUs (AMD EPYC), summing to 2.9 h.", "Together these used 137 vCPU-hours."]}}